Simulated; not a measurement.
{"formula": "Rb4RuO5", "space_group": "C2", "property": "altermagnetism and spin splitting", "method": {"name": "r²SCAN", "program": "dft", "known_error": "Its classing of a given order agreed with a second analysis for all 137 antiferromagnets in our tests, so it is as sure as the calculated order and structure."}, "notes": ["The remaining notes are on the crystal's structure and ground state.", "r²SCAN can choose the wrong magnetic order, or give one to a crystal that really has none."], "caution": "The crystal's structure or ground state is in some doubt; see the notes after the results.", "values": {"is_altermagnet": false, "largest_spin_moment_within_a_sphere_μB": 0.87}, "structure": {"cell": {"a": 11.452, "b": 5.923, "c": 7.807, "beta": 129.66}, "sites": [["Rb", "4c", 0.1187, 0, 0.8322], ["Rb", "4c", 0.1961, 0.5454, 0.6013], ["Ru", "2a", 0, 0.4959, 0], ["O", "2a", 0, 0.1933, 0], ["O", "4c", 0.0711, 0.4989, 0.8285], ["O", "4c", 0.173, 0.6367, 0.228]], "relaxed_in": "r²SCAN", "starting_structure": "a calculated one from the Alexandria database"}, "ground_state": {"method": "r²SCAN", "program": "dft", "energy_above_hull_meV_per_atom": 20, "magnetic_order": "antiferromagnetic"}, "notes_on_the_results": {"notes": ["In the calculated order, spins are opposed in all of the Ru–Ru pairs at 5.92 Å and in half at 6.45 Å. The real crystal's pattern can be another.", "It isn't an altermagnet, since a translation takes one spin's atoms to the other's, which makes the two spins' bands the same at every k-point. None of the orders that were searched is one.", "The remaining notes are on the crystal's structure and ground state.", "The crystal's relaxation began in space group I4 with 10 atoms in the primitive cell, and didn't keep that symmetry.", "The crystal lies 20 meV per atom above another structure of this formula, one built by analogy with a form of Rb₄WO₅, in space group P-1.", "Without a U, the gap in r²SCAN of a compound with moments on an open d shell can be several times too narrow.", "The ground state leaves out spin–orbit coupling, which is strong on Ru, and can change or remove the moments, and with them the order and any gap."]}}